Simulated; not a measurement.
{"series": "Capture at the levels of B_i in 4H-SiC", "what_changes": "the charge", "about": "These values are gathered from the members' own records, and the series may have further members that aren't given here. A pair of members is compared in the methods that have both. The methods disagree on it if two put it in opposite orders, each by more than any stated margin, and it's otherwise too close to tell if one is within that margin. Signs are counted likewise. A percentage is null where the mean size is within the margin. Agreement between methods doesn't show that they're right.", "quantities": [{"quantity": "the level above the valence band, in eV", "methods_and_checks": ["DFT, in supercells of 120 to 224 sites, with the screened hybrid HSE06, r²SCAN with 1/ε∞ of exact exchange (DD-r²SCAN), the middle-range hybrid HISS and plain r²SCAN. Each has its own band edges and its own curves, along the line between the two charges' minima. A small v is a vacancy. HSE06's levels passed their lab check, missing 55 measured ones, mostly in Si, Ge and GaN, by 0.13 eV on average (10% of the gap), while HISS's and r²SCAN's failed it. HSE06's differences within a host missed by 0.14 eV, nearly their own mean size, its only three in oxides were about 0.4 eV too shallow, and no gate oxide or silicon nitride was checked."], "members": [{"member": "(+2/+1)", "note": "Its own record has further notes.", "HSE06": 1.48, "DD-r²SCAN": 1.66, "HISS": 1.83, "r²SCAN": 1.11}, {"member": "(0/-1)", "note": "0 is never the stable charge.", "HSE06": 2.26, "DD-r²SCAN": 2.47, "HISS": 2.65, "r²SCAN": 1.91}], "agreement": {"margin": 0.03, "all methods": {"on_each_member's_sign": {"disagree": 0}, "on_each_pair's_order": {"disagree": 0}}, "DD-r²SCAN against HSE06": {"on_each_member's_sign": {"disagree": 0}, "on_each_pair's_order": {"disagree": 0}, "mean_difference": 0.195, "mean_absolute_difference_as_percent_of_the_mean_size": 10.4, "mean_absolute_difference_in_changes_between_members_as_percent_of_their_mean_size": 3.8}, "HISS against HSE06": {"on_each_member's_sign": {"disagree": 0}, "on_each_pair's_order": {"disagree": 0}, "mean_difference": 0.37, "mean_absolute_difference_as_percent_of_the_mean_size": 19.8, "mean_absolute_difference_in_changes_between_members_as_percent_of_their_mean_size": 5.1}, "r²SCAN against HSE06": {"on_each_member's_sign": {"disagree": 0}, "on_each_pair's_order": {"disagree": 0}, "mean_difference": -0.36, "mean_absolute_difference_as_percent_of_the_mean_size": 19.3, "mean_absolute_difference_in_changes_between_members_as_percent_of_their_mean_size": 2.6}}}, {"quantity": "the mean of the two charges' relaxation energies, in eV", "methods_and_checks": ["DFT, in supercells of 120 to 224 sites, with the screened hybrid HSE06, r²SCAN with 1/ε∞ of exact exchange (DD-r²SCAN), the middle-range hybrid HISS and plain r²SCAN. Each has its own band edges and its own curves, along the line between the two charges' minima. A small v is a vacancy. These missed their lab check: 20 in HSE06, mostly in GaN, were too large by 0.17 eV on average (53% of their mean), as an offset and not a factor, though changes within a host were good to 28%."], "members": [{"member": "(+2/+1)", "note": "Its own record has further notes.", "DD-r²SCAN": 0.58, "HISS": 0.6, "r²SCAN": 0.54}, {"member": "(0/-1)", "note": "0 is never the stable charge.", "HSE06": 0.82, "DD-r²SCAN": 0.88, "r²SCAN": 0.75}]}, {"quantity": "the classical barrier to capturing a hole, in eV, where the level is in the gap and the curves give one under 2.5", "methods_and_checks": ["DFT, in supercells of 120 to 224 sites, with the screened hybrid HSE06, r²SCAN with 1/ε∞ of exact exchange (DD-r²SCAN), the middle-range hybrid HISS and plain r²SCAN. Each has its own band edges and its own curves, along the line between the two charges' minima. A small v is a vacancy. These missed their lab check: half of 16 in HSE06 were 0.12 to 2.3 eV where the measured activation energy is under 0.09, so a high one doesn't show that the real capture is slow."], "members": [{"member": "(+2/+1)", "note": "Its own record has further notes."}, {"member": "(0/-1)", "note": "0 is never the stable charge. HSE06's is not found, as too few points count."}]}]}